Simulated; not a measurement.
{"formula": "La3Cu8Ga3", "space_group": "C2/m", "property": "plasma frequency and Fermi velocity", "method": {"name": "r²SCAN", "program": "The DFT code and BoltzTraP2 26.3.1", "known_error": "In our tests on 28 metals, its plasma frequencies missed the measured ones by 13% in the median and were mostly too high, most of all in the magnets Fe and FeSn, at 1.7 and 2.6 times the measured."}, "notes": ["BoltzTraP2 interpolated the bands from 5212 irreducible k-points. The sums over the Fermi surface are at 300 K, without spin–orbit coupling. The plasma frequency is Drude's, unscreened. All electrons are taken to have one mean free path λ, which isn't calculated. Correlations that make electrons heavier are left out."], "structure": {"cell": {"a": 15.488, "b": 4.223, "c": 9.034, "beta": 122.55}, "sites": [["La", "2a", 0, 0, 0], ["La", "4i", 0.3035, 0, 0.3421], ["Cu", "4i", 0.1009, 0, 0.3683], ["Cu", "4i", 0.1248, 0, 0.8285], ["Cu", "4i", 0.3575, 0, 0.7331], ["Cu", "4i", 0.4885, 0, 0.2886], ["Ga", "2c", 0, 0, 0.5], ["Ga", "4i", 0.3199, 0, 0.986]], "relaxed_in": "r²SCAN", "starting_structure": "a calculated one from the Alexandria database"}, "values": {"plasma_frequency_eV": 3.43, "rms_fermi_velocity_1e5_m_per_s": 3.99, "resistivity_times_mean_free_path_1e-16_ohm_m2": 17.7, "lowest_plasma_frequency_eV": 2.86, "highest_plasma_frequency_eV": 4.29, "resistivity_times_mean_free_path_along_best_axis_1e-16_ohm_m2": 12.1, "resistivity_times_mean_free_path_along_worst_axis_1e-16_ohm_m2": 24.4}, "ground_state": {"method": "r²SCAN", "program": "dft", "energy_above_hull_meV_per_atom": 44, "magnetic_order": "none"}, "notes_on_the_results": {"notes": ["The plasma frequency is 4.29 eV along b, 2.97 at 13° from a and 2.86 at 13° from the normal to the ab plane, with a root mean square of 3.43. On their own k-mesh, these sums have 0.50 states per eV and atom at the Fermi level.", "The resistivity times λ is 12.1 × 10⁻¹⁶ Ω m² along b, 21.7 at 10° from the normal to the bc plane and 24.4 at 10° from c, with a harmonic mean of 17.7."]}, "run_times": {"this_property": ["r²SCAN single point with band energies, 17 runs (14 atoms, 189 k-points): from 22 s (bands at 85 k-points) to 1.9 min (bands at 745 k-points) on 16 vCPUs, summing to 16 min.", "BoltzTraP2, band interpolation and Boltzmann transport, 4 runs (14 atoms, 8 bands): from 2 s (85 irreducible k-points) to 14 s (1,789 irreducible k-points) on 4 vCPUs (Intel Xeon), summing to 24 s.", "BoltzTraP2, band interpolation and Boltzmann transport (14 atoms, 8 bands, 5,212 irreducible k-points): 77 s on 32 vCPUs (AMD EPYC).", "Together these used 5.0 vCPU-hours."]}}